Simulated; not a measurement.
{"formula": "PuCl5F", "space_group": "Imm2", "property": "band gap", "method": {"name": "HSE06, without phonons or spin–orbit coupling", "program": "dft", "known_error": "In our tests HSE06 left no gap in two magnets that are measured to have one of about 1 eV or more."}, "notes": ["The calculation keeps the crystal's symmetry, so it could miss a gap that needs orbitals or charges to order, or atoms to pair.", "The remaining notes are on the crystal's structure and ground state.", "A partly filled 5f shell has several states in r²SCAN, and a calculation can end in one that is up to 0.1 eV per atom above the lowest, with another gap and another ranking of the magnetic orders.", "r²SCAN+rVV10 can give a metal moments that are too large, or that the real one lacks, and can choose the wrong order."], "caution": "The crystal's structure or ground state is in some doubt; see the notes after the results.", "structure": {"cell": {"a": 4.579, "b": 10.533, "c": 8.48}, "sites": [["Pu", "2a", 0, 0, 0], ["Cl", "2a", 0, 0, 0.294], ["Cl", "4c", 0.2504, 0, 0.6931], ["Cl", "4d", 0, 0.2349, 0.9829], ["F", "2b", 0, 0.5, 0.519]], "relaxed_in": "r²SCAN+rVV10", "starting_structure": "a calculated one from the Alexandria database"}, "values": {"band_gap_eV": 0.0}, "ground_state": {"method": "r²SCAN+rVV10", "program": "dft", "energy_above_hull_meV_per_atom": 181, "band_gap_eV": 0.0, "band_gap_with_spin_orbit_eV": 0.0, "magnetic_order": "ferromagnetic", "kind_of_order_is_decided_in_this_method": false}, "notes_on_the_results": {"notes": ["Neither spin has a gap at the Fermi level in HSE06.", "The remaining notes are on the crystal's structure and ground state.", "The ground state's moments on plutonium are the spins alone, without the orbital moments that spin–orbit coupling brings. The real moments on plutonium, and their order, may be quite different, or they may vanish.", "The magnetic order is undecided, since an order that lay near or below parallel spins in rougher runs has no final run on this structure.", "A distortion to a lower symmetry shifts atoms by up to 0.04 Å, which is averaged out in the structure that is given.", "r²SCAN puts the filled 5f levels of plutonium too high and the empty ones too low, which can close a gap, and then makes its magnetic order unreliable. Such salts are usually insulators, so the real crystal may well have a gap."]}, "run_times": {"this_property": ["HSE06 single point with band energies (7 atoms, 90 k-points, bands at 9 k-points, spin-polarised): 6.6 min on 16 vCPUs (Intel Xeon).", "PBEsol+U single point, 3 runs (7 atoms, 18 k-points, spin-polarised): 8 to 25 s each on 4 vCPUs (Intel Xeon), summing to 45 s.", "PBEsol+U search for the lowest filling of the orbitals (7 atoms, 18 k-points, spin-polarised, light settings): 34 s on 4 vCPUs (Intel Xeon).", "HSE06 single point with band energies, with its SCF unconverged, 6 runs (7 atoms, 90 k-points, bands at 9 k-points, spin-polarised): 59 s to 2.8 min each on 16 vCPUs (Intel Xeon), summing to 12 min.", "Together these used 5.1 vCPU-hours."]}}